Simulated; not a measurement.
{"title": "On fluorinated monoclinic ZrO₂(-111), with 18.0 F per nm², one Zr atom takes 3 CH₃ in exchange for the surface's halide", "sort": "ligand exchange", "process": "A model of a step in thermal atomic layer etching. Materials and reagents are varied systematically, so this pair needn't be a known or workable etch.", "surface": "fluorinated monoclinic ZrO₂(-111), with 18.0 F per nm². The reacting atom is one of the top Zr atoms, chosen for its bonds to F. As prepared it has 5 F and 3 O as neighbours, of which 1 F is terminal. But the starting surface here is a rebuilt form that a search found, 0.85 eV below the prepared one in r²SCAN+rVV10, in which the Zr atom has already come out onto the surface, 6.4 Å from its site, and has 6 F as neighbours. An O and an F have also traded sites 8 Å from that atom, which gives 0.2 eV of that gain.", "notation": "Each energy is that of its equation's right side less the left, so it's negative where energy is released. What isn't in square brackets is a gas.", "series": [{"series": "On fluorides and fluorinated surfaces, a metal atom takes 3 CH₃ in exchange for the surface's halide", "what_changes": "the surface", "here": "fluorinated monoclinic ZrO₂(-111), with 18.0 F per nm²"}, {"series": "On fluorinated monoclinic ZrO₂(-111), with 18.0 F per nm², one Zr atom takes 3 of an anionic ligand in exchange for the surface's halide", "what_changes": "the ligand", "here": "CH₃"}, {"series": "On fluorinated monoclinic ZrO₂(-111), with 18.0 F per nm², one Zr atom takes one CH₃ after another", "what_changes": "their number", "here": 3}], "method": {"slab": "The slab was cut from the bulk crystal, with 3 trilayers, of which the lowest is held. Some of the top layer's O were each exchanged for two F, at places that were sought with the learned potential PET-MAD and ranked in r²SCAN+rVV10. That layer is an oxyfluoride, with about a quarter of the F below the surface. Its back has the same ending, which is held too. For this record DFT relaxed all but the 48 held atoms of the slab's 132 (Zr₃₆O₄₈F₄₈), in a periodic cell of 11.97 by 12.18 Å at 114° (1.33 nm²) that is 30 Å high.", "dft": "Plane-wave PAW DFT in our DFT code, with a cutoff of 570 eV (around which the plane waves fade out), the Γ point alone, Gaussian smearing of 0.02 eV and a dipole correction. Each gas is one molecule in a box, at the same cutoff. Structures were converged on r²SCAN+rVV10's own forces, to 0.03 eV/Å unless a doubt says otherwise, by our optimiser, in which a learned potential only chooses the next point. Each energy is then a single point with a search for lower electronic states, magnetic ones included. The values in HSE06-D3(BJ), rev-vdW-DF2, RPBE and ωB97M-V are such single points on r²SCAN+rVV10's structures, and not those methods' own minima or saddles. RPBE has no dispersion term, so can put a state that dispersion binds, as it does a large adsorbed molecule, far too high.", "search": "Each changed surface was searched with the potential PET-MAD-S 1.6, learned from r²SCAN without spin, with D3(BJ) added, in 432 to 768 relaxations from random starts, short hot dynamics, ligands placed anew and hops of anions. Only forms in which every ligand is whole and bonded to the reacting atom, and no other metal atom has moved by over 1.6 Å, were counted. Those counts include a deeper search, from new starts and with more moves of anions, for the starting surface, the surface with 2 CH₃ on its Zr atom and 2 F fewer, the surface with 3 CH₃ on its Zr atom and 3 F fewer and the surface without its Zr atom and 4 F. The prepared surface stays the start unless DFT puts another form over 0.1 eV lower. For the surface with 3 CH₃ on its Zr atom and 3 F fewer, DFT also relaxed a form that was found from another start, or on the matching slab of Hf. A further search began from a form of the state before that DFT had relaxed. The vacancy was also searched without the limit on moves, which found nothing over 0.1 eV below the given form. More starts were then made from these states' forms and their relatives' (with other ligands, or more or fewer, on this slab or a like one), and most were first relaxed and ranked with a second learned potential. Such a start led DFT to the given form of [the starting surface], [the surface with 2 CH₃ on its Zr atom and 2 F fewer], [the surface with 3 CH₃ on its Zr atom and 3 F fewer] and [the surface without its Zr atom and 4 F]. This record's counts and times leave out that ranking, and the starts that weren't kept. Molecules' shapes and spins were searched with the learned potential OrbMol-v2. DFT relaxed the lowest one or few of each, and its own lowest is given. A lower form may exist."}, "known_errors": ["This sort missed our check against the temperatures at which chlorosilanes and TiCl₄ begin to etch fluoride powders, which tests only an order. Over 17 cases, the energy of an atom's whole removal from one flat face in r²SCAN+rVV10 put 28 of 38 like pairs (74%) in the measured order, where the mark was 75% and chance gives 50%. Those cases rest on seven slabs, and no other ligand or sort of surface was tested.", "A search with twice the effort and another seed led DFT to a form of one of the changed surfaces over 0.1 eV lower in 11 of 46 repeated cases (by up to 1.33 eV). Those repeats were made without any deeper search. On halides, slabs with 1.5 to 2.1 times the atoms changed 12 cases' energies by 0.076 eV on average (2.1% of their mean size), and by at most 0.22. VASP, on the same structures and where it found the same total moments, changed 26 cases' energies by 0.035 eV on average (1.3% of their mean size), and by at most 0.18. A finer k-mesh changed 24 cases' energies by 0.007 eV on average (0.2% of their mean size), and by at most 0.08.", "With two or more ligands on the atom, one search alone can miss a far lower form. ", "Molecules and crystals passed our check of the changes between like cases, against measured or tabulated enthalpies, which include the vibrations that these energies lack. r²SCAN+rVV10's mean errors, with their shares of the enthalpies' mean size, were 0.17 eV (5%) for 19 sublimations of halides, 0.10 eV (9%) for 13 gaseous dimers and adducts, 0.31 eV (33%) for 9 gas reactions that each exchange two to four F for Cl (half of it from InF₃ alone) and 0.33 eV (35%) for 4 reactions that form gaseous acetylacetonates. In the first two groups its values mostly lie above the enthalpies. On r²SCAN+rVV10's structures the four shares were 4, 8, 50 and 52% in HSE06-D3(BJ); 11, 10, 39 and 46% in rev-vdW-DF2; 43, 42, 41 and 53% in RPBE; 4, 5, 35 and 24% in ωB97M-V.", "Energies are electronic ones, extrapolated to no smearing, with no zero-point, thermal or entropy terms and no spin–orbit coupling. They hold for this slab and coverage, and the slab's size wasn't varied for this case.", "These are differences between minima. No barrier was calculated, nor any decomposition of the ligands, and each gas is the one written molecule, though some would condense or form larger ones."], "doubts": ["Some of these results are doubtful; see the notes after them."], "values": [{"quantity": "energy to take up the last ligand from its acid", "definition": "[the surface with 2 CH₃ on its Zr atom and 2 F fewer] + CH₄ → [the surface with 3 CH₃ on its Zr atom and 3 F fewer] + HF", "eV": {"r²SCAN+rVV10": 2.63, "HSE06-D3(BJ)": 2.43, "rev-vdW-DF2": 2.52, "ωB97M-V": 2.55}}, {"quantity": "energy for the atom to leave with its ligands", "definition": "[the surface with 3 CH₃ on its Zr atom and 3 F fewer] → [the surface without its Zr atom and 4 F] + ZrF(CH₃)₃", "eV": {"r²SCAN+rVV10": 2.59, "HSE06-D3(BJ)": 2.46, "rev-vdW-DF2": 1.9, "ωB97M-V": 2.73}}, {"quantity": "energy for the atom to leave as its plain halide", "definition": "[the starting surface] → [the surface without its Zr atom and 4 F] + ZrF₄", "eV": {"r²SCAN+rVV10": 2.66, "HSE06-D3(BJ)": 2.46, "rev-vdW-DF2": 2.09, "RPBE": 0.89, "ωB97M-V": 2.71}, "agreement": "The 4 methods with dispersion agree on the sign, and span 0.62 eV, or 23% of r²SCAN+rVV10's value. RPBE, without dispersion, has the same sign as r²SCAN+rVV10."}, {"quantity": "energy of the whole removal from this site", "definition": "[the starting surface] + 3 CH₄ → [the surface without its Zr atom and 4 F] + ZrF(CH₃)₃ + 3 HF", "eV": {"r²SCAN+rVV10": 10.09, "HSE06-D3(BJ)": 9.53, "rev-vdW-DF2": 9.39, "RPBE": 8.14, "ωB97M-V": 9.99}, "agreement": "The 4 methods with dispersion agree on the sign, and span 0.70 eV, or 7% of r²SCAN+rVV10's value. RPBE, without dispersion, has the same sign as r²SCAN+rVV10."}], "notes": ["In the search for the surface with 2 CH₃ on its Zr atom and 2 F fewer, the learned potential met a form 1.74 eV below the given one, in which a ligand broke up or bonded to another atom than a metal's, and which DFT didn't calculate. That potential is unreliable where electrons pass to such a metal: it put a hydride on ZrF₄ 2.2 eV lower with its H moved to an F, which in r²SCAN+rVV10 is 2.7 eV higher.", "With 2 CH₃, a form with a ligand on a neighbouring atom may lie lower.", "With 2 CH₃, 1 of the surface's own O has changed site. That state's energy includes this, on which the methods can differ much.", "With 2 CH₃, the Zr atom has moved 6.4 Å from its place in the rebuilt surface.", "In the search for the surface with 3 CH₃ on its Zr atom and 3 F fewer, the learned potential met a form 1.96 eV below the given one, in which a ligand broke up or bonded to another atom than a metal's, and which DFT didn't calculate. That potential is unreliable where electrons pass to such a metal: it put a hydride on ZrF₄ 2.2 eV lower with its H moved to an F, which in r²SCAN+rVV10 is 2.7 eV higher.", "With 3 CH₃, a form with a ligand on a neighbouring atom may lie lower.", "With 3 CH₃, 1 of the surface's own O has changed site. That state's energy includes this, on which the methods can differ much.", "With 3 CH₃, the Zr atom has moved 6.4 Å from its place in the rebuilt surface."], "states": {"about": "All of these are r²SCAN+rVV10's, unless a key names another method. An atom's number is its place in the cell, and a bonded neighbour is any atom within about 1.3 times the sum of the covalent radii. A slab's gap and edges are those of the whole thin slab at its k-points, surface states and underside included, so they aren't the material's own. Where a molecule has no bound empty level, its LUMO is a state of its box. The dipole is the whole cell's, and is positive where its positive end is on top. Numbers differ from state to state. Positions are those of the reacting atom, its ligands and their bonded neighbours, or of the atoms around a vacancy, with the vacuum along +z.", "each": [{"state": "the starting surface", "formula": "Zr₃₆O₄₈F₄₈", "other_starts_relaxed_by_dft_lie_higher_by_eV": [0.19, 0.33, 0.33, 0.37, 0.37, 0.43, 0.43, 0.85], "bonded_neighbours_Å": {"Zr112": "F128 1.89, F131 1.89, F95 1.90, F124 2.22, F130 2.22, F127 2.24"}, "bonds_that_tie_it_to_the_surface_Å": {"Zr112": [2.22, 2.22, 2.24]}, "bader_charges_e": {"Zr112": 2.82}, "gap_eV": {"r²SCAN+rVV10": 4.6, "HSE06-D3(BJ)": 5.74}, "band_edges_from_the_vacuum_eV": {"r²SCAN+rVV10": {"highest_filled": -9.79, "lowest_empty": -5.18}, "HSE06-D3(BJ)": {"highest_filled": -10.65, "lowest_empty": -4.91}}, "dipole_e_Å": -0.2, "positions_Å": "F95 0.27 -3.77 18.82; Zr112 -0.48 -2.16 18.16; F124 -1.20 -0.70 16.65; F127 0.88 -2.41 16.40; F128 -1.99 -1.82 19.26; F130 -1.85 -3.40 16.92; F131 0.73 -0.84 18.77"}, {"state": "the surface with 2 CH₃ on its Zr atom and 2 F fewer", "formula": "Zr₃₆C₂H₆O₄₈F₄₆", "other_starts_relaxed_by_dft_lie_higher_by_eV": [0.45, 0.45, 0.62, 0.65, 0.93, 1.13, 1.33, 1.33, 1.34], "bonded_neighbours_Å": {"Zr111": "F127 2.13, F130 2.14, F124 2.22, F120 2.26, C131 2.20, C135 2.20, O108 2.63"}, "bonds_that_tie_it_to_the_surface_Å": {"Zr111": [2.13, 2.14, 2.22, 2.26, 2.63]}, "ligands'_bonds_to_metal_atoms_Å": ["CH₃: C131–Zr111 2.20", "CH₃: C135–Zr111 2.20"], "rise_from_its_starting_place_Å": -0.7, "bader_charges_e": {"Zr111": 2.49, "C131": -0.49, "sum over the ligands": -0.93}, "gap_eV": {"r²SCAN+rVV10": 2.15, "HSE06-D3(BJ)": 3.06}, "dipole_e_Å": 0.06}, {"state": "the surface with 3 CH₃ on its Zr atom and 3 F fewer", "formula": "Zr₃₆C₃H₉O₄₈F₄₅", "other_starts_relaxed_by_dft_lie_higher_by_eV": [0.3, 0.55, 0.56, 0.57, 0.59, 0.6, 1.58, 1.58, 1.67, 1.69], "bonded_neighbours_Å": {"Zr111": "F129 2.10, F127 2.18, F124 2.31, C130 2.20, C134 2.21, C138 2.47, O108 2.56"}, "bonds_that_tie_it_to_the_surface_Å": {"Zr111": [2.1, 2.18, 2.31, 2.56]}, "ligands'_bonds_to_metal_atoms_Å": ["CH₃: C130–Zr111 2.20", "CH₃: C134–Zr111 2.21", "CH₃: C138–Zr106 2.39, C138–Zr111 2.47"], "rise_from_its_starting_place_Å": -0.69, "bader_charges_e": {"Zr111": 2.43, "C130": -0.49, "C138": -0.58, "sum over the ligands": -1.45}, "gap_eV": {"r²SCAN+rVV10": 2.14, "HSE06-D3(BJ)": 3.05}, "band_edges_from_the_vacuum_eV": {"r²SCAN+rVV10": {"highest_filled": -6.79, "lowest_empty": -4.65}, "HSE06-D3(BJ)": {"highest_filled": -7.44, "lowest_empty": -4.38}}, "dipole_e_Å": 0.15, "positions_Å": "Zr106 7.65 2.04 14.64; O108 5.77 1.45 14.97; Zr111 6.30 1.49 17.47; F124 4.89 3.17 16.74; F127 7.92 0.65 16.28; F129 4.58 0.35 17.05; C130 6.91 -0.11 18.85; H131 6.22 -0.27 19.68; H132 7.90 0.12 19.27; H133 7.00 -1.06 18.30; C134 6.15 2.76 19.27; H135 6.92 2.62 20.03; H136 6.04 3.83 19.05; H137 5.20 2.41 19.70; C138 7.92 3.20 16.71; H139 8.26 2.81 17.69; H140 7.43 4.16 16.92; H141 8.90 3.42 16.26"}, {"state": "CH₄", "formula": "CH₄", "bonded_neighbours_Å": {"H1": "C2 1.09"}, "bader_charges_e": {"H1": -0.01, "C2": 0.02}}, {"state": "HF", "formula": "HF", "bonded_neighbours_Å": {"H1": "F2 0.92"}, "bader_charges_e": {"H1": 0.72, "F2": -0.72}}, {"state": "the surface without its Zr atom and 4 F", "formula": "Zr₃₅O₄₈F₄₄", "other_starts_relaxed_by_dft_lie_higher_by_eV": [0.06, 0.09, 0.1, 0.12, 0.15, 1.17, 1.21, 1.3, 1.33, 1.37], "bonded_neighbours_Å": {"F123": "Zr105 1.89", "F126": "Zr111 1.89", "F121": "Zr102 1.89", "Zr105": "F123 1.89, F99 2.23, O92 2.12, O109 2.15, O89 2.19, O86 2.23, O79 2.25", "F124": "Zr106 1.90", "Zr112": "F127 1.88, F117 2.12, F100 2.24, F114 2.41, O85 2.06, O109 2.15, O89 2.16", "Zr106": "F124 1.90, F119 2.19, O88 2.11, O108 2.13, O85 2.16, O91 2.25, O80 2.30"}, "gap_eV": {"r²SCAN+rVV10": 4.55, "HSE06-D3(BJ)": 5.69}, "dipole_e_Å": 0.01, "positions_Å": "Zr105 8.45 9.46 14.56; Zr106 14.61 13.20 14.60; Zr112 11.37 10.92 15.24; F121 5.50 10.90 16.69; F123 8.24 9.57 16.44; F124 14.81 12.93 16.47; F126 4.81 7.33 17.01"}, {"state": "ZrF(CH₃)₃", "formula": "ZrC₃H₉F", "bonded_neighbours_Å": {"Zr1": "F2 1.91, C3 2.22, C7 2.22, C11 2.22"}, "bader_charges_e": {"Zr1": 2.34, "F2": -0.71, "C3": -0.53, "C7": -0.53, "C11": -0.53}, "homo_lumo_gap_eV": {"r²SCAN+rVV10": 4.76, "HSE06-D3(BJ)": 5.77}, "positions_Å": "Zr1 9.02 8.45 8.95; F2 10.63 7.48 8.62; C3 7.30 7.06 9.21; H4 7.42 6.41 10.08; H5 6.38 7.64 9.35; H6 7.16 6.42 8.33; C7 9.18 9.67 10.79; H8 10.02 10.37 10.75; H9 8.27 10.25 10.93; H10 9.32 9.05 11.69; C11 8.55 9.82 7.27; H12 9.31 10.59 7.15; H13 8.45 9.29 6.32; H14 7.59 10.32 7.47"}, {"state": "ZrF₄", "formula": "ZrF₄", "bonded_neighbours_Å": {"Zr1": "F5 1.90, F3 1.90, F2 1.90, F4 1.90"}, "bader_charges_e": {"Zr1": 2.75, "F5": -0.69}}]}, "notes_on_the_results": {"doubts": ["In the surface with 2 CH₃ on its Zr atom and 2 F fewer, 3 atoms that lay over 6 Å from the site have moved by over 0.9 Å, so its energy includes a wider rearrangement, and may depend on the cell.", "In the surface with 3 CH₃ on its Zr atom and 3 F fewer, 3 atoms that lay over 6 Å from the site have moved by over 0.9 Å, so its energy includes a wider rearrangement, and may depend on the cell."]}, "run_times": ["r²SCAN+rVV10 relaxation in our DFT code, with the learned potential PET-MAD choosing the steps, 58 runs (127 to 141 atoms): 41 to 325 s each on 16 vCPUs (AMD EPYC, AMD EPYC 9755, Intel Xeon, Intel Xeon 6975P-C).", "r²SCAN+rVV10 single point in our DFT code, with a search for lower electronic states, 58 runs (127 to 141 atoms): 79 to 580 s each on 16 vCPUs (AMD EPYC, AMD EPYC 9755, Intel Xeon).", "search for low forms with the learned potential PET-MAD and D3(BJ), 15 runs (127 to 141 atoms): 970 to 5,855 s each on 16 vCPUs (AMD EPYC, Intel Xeon).", "search for low forms with the learned potential PET-MAD and D3(BJ), 2 runs (132 atoms): 2,909 to 4,368 s each on 32 vCPUs (AMD EPYC, Intel Xeon).", "rev-vdW-DF2 single point in our DFT code, with a search for lower electronic states, 5 runs (127 to 141 atoms): 92 to 159 s each on 16 vCPUs (AMD EPYC 9755).", "RPBE single point in our DFT code, with a search for lower electronic states, 5 runs (127 to 141 atoms): 79 to 120 s each on 16 vCPUs (AMD EPYC 9755).", "HSE06-D3(BJ) single point in our DFT code, with a search for lower electronic states, 5 runs (127 to 141 atoms): 18 to 30 s each on one H100.", "ωB97M-V single point in our DFT code, with a search for lower electronic states, 5 runs (127 to 141 atoms): 46 to 52 s each on one H100.", "search for a molecule's low forms with the learned potential OrbMol-v2, 4 runs (2 to 14 atoms): 12 to 23 s each on 8 vCPUs (AMD EPYC, Intel Xeon).", "r²SCAN+rVV10 relaxation of a molecule in our DFT code, with the learned potential OrbMol-v2 choosing the steps, 4 runs (2 to 14 atoms): 12 to 39 s each on 16 vCPUs (AMD EPYC).", "r²SCAN+rVV10 single point of a molecule in our DFT code, with a search for lower electronic states, 4 runs (2 to 14 atoms): 32 to 111 s each on 8 vCPUs (AMD EPYC).", "rev-vdW-DF2 single point of a molecule in our DFT code, with a search for lower electronic states, 4 runs (2 to 14 atoms): 18 to 63 s each on 8 vCPUs (AMD EPYC).", "RPBE single point of a molecule in our DFT code, with a search for lower electronic states, 4 runs (2 to 14 atoms): 9 to 32 s each on 8 vCPUs (AMD EPYC).", "HSE06-D3(BJ) single point of a molecule in our DFT code, with a search for lower electronic states, 2 runs (2 to 5 atoms): 19 to 21 s each on 8 vCPUs (AMD EPYC).", "ωB97M-V single point of a molecule in our DFT code, with a search for lower electronic states, 2 runs (2 to 5 atoms): 66 to 72 s each on 8 vCPUs (AMD EPYC).", "HSE06-D3(BJ) single point of a molecule in our DFT code, with a search for lower electronic states, 2 runs (5 to 14 atoms): 10 to 12 s each on one H200.", "ωB97M-V single point of a molecule in our DFT code, with a search for lower electronic states (14 atoms): 26 s on one H100.", "ωB97M-V single point of a molecule in our DFT code, with a search for lower electronic states (5 atoms): 14 s on one H200."]}